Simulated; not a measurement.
{"formula": "MnNb4S8", "space_group": "P6_3/mmc", "property": "magnetic ground state among collinear orders", "method": {"name": "r²SCAN", "program": "dft", "known_error": "On metals of V to Ni other than oxides and halides in our tests, it told rightly whether a magnet has a net moment or is an antiferromagnet in 82 of 96, made strong magnets' net moments 14% too large on average, and gave moments to 13 of 22 that have no magnetic order. Its competing phases and elements may have used one too. Put on one zero, their energies agreed within 0.13 meV per atom in nine of ten, but about one magnetic run in fifty ended in another state."}, "notes": ["The moments are spins alone, and a site's is that within a sphere whose radius is about 0.4 of its atom's shortest bond.", "A label such as Nb1 counts that element's sites, in the structure's order.", "The polarisation is averaged over about 0.1 eV.", "Moments that are too large can reverse the polarisation's sign, as they do in iron.", "In our tests r²SCAN made most magnetic metals' net moments too large, a few by over half. A weak moment can be several times too large, and even a large one may not be real.", "Without a U, r²SCAN can turn an insulating sulfide or selenide with moments into a metal, as r²SCAN did GaV₄S₈ in our tests, though most such metals had no gap in HSE06 either."], "caution": "Some of these results are doubtful; see the notes after them.", "structure": {"cell": {"a": 6.714, "c": 12.489}, "sites": [["Mn", "2a", 0, 0, 0], ["Nb", "2b", 0, 0, 0.25], ["Nb", "6h", 0.5064, 1.0128, 0.25], ["S", "4f", "1/3", "2/3", 0.6224], ["S", "12k", 0.168, 0.336, 0.1262]], "relaxed_in": "r²SCAN", "starting_structure": "a measured one from the Crystallography Open Database"}, "values": {"magnetic_order": "ferromagnetic", "kind_of_order_is_decided_in_this_method": true, "net_moment_μB_per_formula_unit": 3.73, "magnetisation_T": 0.18, "site_moments_μB": {"Mn": 4.08, "Nb1": -0.14, "Nb2": -0.09}, "spin_polarisation_at_fermi_level_percent": 31, "list_of_orders": [{"order": "parallel spins", "energy_meV_per_magnetic_atom": 0}, {"order": "spins opposed in none of the Mn–Mn pairs at 6.24 Å and 2/3 at 6.71 Å", "energy_meV_per_magnetic_atom": 14.3}, {"order": "spins opposed in half of the Mn–Mn pairs at 6.24 Å and none at 6.71 Å", "energy_meV_per_magnetic_atom": 17.3}, {"order": "spins opposed in half of the Mn–Mn pairs at 6.24 Å and 2/3 at 6.71 Å", "energy_meV_per_magnetic_atom": 31}, {"order": "spins opposed in all of the Mn–Mn pairs at 6.24 Å and none at 6.71 Å", "energy_meV_per_magnetic_atom": 35}]}, "measured": ["The measured magnetic order is ferromagnetic, at 2 K, by magnetometry, on a single crystal (Polesya et al., arXiv:2003.11678, 2020).", "The measured net moment is 4.2 μB per formula unit, at 2 K, by magnetometry, on a single crystal (Polesya et al., arXiv:2003.11678, 2020).", "A real order can be non-collinear, or repeat over a longer distance than any of the few arrangements that are calculated.", "A measured moment includes the orbital part, which a calculation without spin–orbit coupling leaves out.", "Measured: net moment 0.323 μB/atom (at 2 K, by magnetometry, on a single crystal).", "Measured on Mn0.25NbS2 (alloy): ordered moment 3.4 μB (for Mn, 4.2 K).", "Measured: saturation moment per atom 0.3231 μB (2H-NbS2 intercalate with 2a x 2a Mn superstructure, single crystal, 2 K, SQUID-VSM magnetometry)."], "ground_state": {"method": "r²SCAN", "program": "dft", "energy_above_hull_meV_per_atom": 0}, "notes_on_the_results": {"notes": ["By their coarse meshes of k-points, the list's energies can be several meV off.", "This is the lowest state found from eight collinear starts. The list's distances and energies, per Mn, are from rougher runs with fewer k-points, on the structure relaxed from parallel spins. With the two compared states relaxed and with the full k-points, the best other state lies 18.0 meV per Mn higher. The list leaves out further states, from +50 up."]}}